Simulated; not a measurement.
{"formula": "NaSrLaH6", "space_group": "P3", "property": "relaxed structure and formation energy", "method": {"name": "r²SCAN", "program": "dft", "known_error": "On compounds other than oxides and halides in our tests, it missed measured formation enthalpies by 0.06 eV per atom and volumes by 1.6% on average. Its competing phases and elements may have used any of our builds. Put on one zero, their energies agreed within 0.13 meV per atom in nine of ten, but about one magnetic run in fifty ended in another state."}, "notes": ["A learned potential took the relaxation's first steps, and DFT finished it. No distortion of lower symmetry was looked for, except any that an order of spins or orbitals brings, so the crystal may be unstable against one.", "The hull is built from a list of measured and predicted phases of these elements, in the same method. Most of those were relaxed by a learned potential and then loosely by DFT, which in a few left the potential's cell as it was.", "The formation energy leaves out zero-point energy, which matters with so much hydrogen.", "A label such as H1 counts that element's sites, in the structure's order.", "Our list of phases has no other structure of this formula, so none was compared.", "The gap in r²SCAN is typically 20 to 30% too narrow, by our tests."], "values": {"formation_energy_eV_per_atom": -0.583, "energy_above_hull_meV_per_atom": 10, "cohesive_energy_eV_per_atom": 2.9, "band_gap_eV": 3.47, "gap_is_direct": false, "least_direct_gap_eV": 3.93, "density_g_per_cm3": 3.39, "volume_Å3_per_atom": 13.89, "magnetic_order": "none", "dimensions_of_bonding": 3, "is_polar": true, "nearest_neighbours_Å": {"Na–H": 2.35, "La–H": 2.38, "Sr–H": 2.49}, "neighbours": {"Na": "6 H (3 at 2.35 and 3 at 2.42 Å)", "Sr": "9 H (3 at 2.49, 3 at 2.56 and 3 at 2.57 Å) [SrH₉ tricapped trigonal prism]", "La": "9 H (3 at 2.38, 3 at 2.43 and 3 at 2.44 Å)", "H1": "1 La at 2.38 Å, 1 Na at 2.42 Å and 2 Sr at 2.56 and 2.57 Å", "H2": "1 Na at 2.35 Å, 2 La at 2.43 and 2.44 Å and 1 Sr at 2.49 Å"}, "shortest_distances_of_other_pairs_Å": {"Na–Sr": 3.61, "Na–La": 3.75, "Na–Na": 3.85, "Sr–Sr": 3.85, "La–La": 3.85, "Sr–La": 4.0}, "lowest_mixture_of_other_formulas": [{"formula": "SrLa2H8", "space_group": "Immm", "share_of_atoms": 0.611, "formation_energy_eV_per_atom": -0.685, "structure_is_from": "Alexandria"}, {"formula": "NaH", "space_group": "Fm-3m", "share_of_atoms": 0.222, "formation_energy_eV_per_atom": -0.288, "structure_is_from": "the Materials Project"}, {"formula": "SrH2", "space_group": "Pnma", "share_of_atoms": 0.167, "formation_energy_eV_per_atom": -0.661, "structure_is_from": "the Materials Project"}], "energy_above_that_mixture_meV_per_atom": 10}, "structure": {"cell": {"a": 6.122, "c": 3.852}, "sites": [["Na", "1a", 0, 0, 0], ["Sr", "1b", "1/3", "2/3", 0.1914], ["La", "1c", "2/3", "1/3", 0.6748], ["H", "3d", 0.0752, 0.7002, 0.6902], ["H", "3d", 0.4103, 0.1057, 0.1724]], "relaxed_in": "r²SCAN", "before_relaxation": {"source": "a calculated one, made by putting other elements into a structure from the Materials Project or the Crystallography Open Database and relaxing it with the learned potential PET-OMat", "space_group": "P3", "cell": {"a": 6.129, "c": 3.859}, "sites": [["Na", "1a", 0, 0, 0], ["Sr", "1b", "1/3", "2/3", 0.2162], ["La", "1c", "2/3", "1/3", 0.7011], ["H", "3d", 0.075, 0.6949, 0.7165], ["H", "3d", 0.4097, 0.1072, 0.1976]]}}, "notes_on_the_results": {"notes": ["Through its 6 H, Na shares edges with 3 Sr and 3 La, and corners with 3 Sr and 3 La. Through its 9 H, Sr shares faces with 2 Sr, edges with 3 Na and 6 La, and corners with 3 Na. Through its 9 H, La shares faces with 2 La, edges with 3 Na and 6 Sr, and corners with 3 Na.", "The formation energy is relative to bcc Na, fcc Sr (ferromagnetic in r²SCAN, unlike the real metal; the moments lower that metal by about 8 meV per Sr atom), double hcp La and H₂ molecules.", "No moments survive from a start with parallel spins.", "The band gap is indirect, from a point near k = (0.32, 0.33, 0.01) to a point near k = (0.33, 0.33, 0.3). The least direct gap lies at a point near k = (0.32, 0.32, 0.2). Here k is in the reciprocal axes of the conventional cell."]}, "run_times": {"relaxation_and_ground_state": ["r²SCAN single point, 2 runs (9 atoms): 7 s (72 k-points, spin-polarised) and 9 s (288 k-points) on 4 vCPUs (AMD EPYC).", "r²SCAN relaxation (9 atoms, 72 k-points, 6 steps): 10 s on 4 vCPUs (AMD EPYC).", "r²SCAN single point with band energies, 3 runs (9 atoms, 72 k-points): from 8 s (bands at 84 k-points) to 12 s (bands at 123 k-points) on 4 vCPUs (AMD EPYC), summing to 31 s.", "Together these used 3.8 vCPU-minutes."]}}